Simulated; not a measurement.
{"series": "Defects on In's site in In2O3, at a charge of −2, as scatterers of heat", "what_changes": "the guest", "about": "These values are gathered from the members' own records, and the series may have further members that aren't given here. A pair of members is compared in the methods that have both. The methods disagree on it if two put it in opposite orders, each by more than any stated margin, and it's otherwise too close to tell if one is within that margin. Signs are counted likewise. A percentage is null where the mean size is within the margin. Agreement between methods doesn't show that they're right.", "quantities": [{"quantity": "the thermal resistivity that 1e20 defects per cm³ add at 300 K, in m K/kW", "methods_and_checks": ["Each value is from VASP's force constants in that method, our T-matrix for one defect, and phono3py's Boltzmann equation, with our own sum over the three lowest branches. HSE06 and PBEsol take part of their force constants from r²SCAN, so the three aren't independent. Scattering by free carriers is left out, and for dopants that give them the measured added resistivity is typically four times r²SCAN's. For other impurities r²SCAN's is typically off by a factor of 1.6, either way. Both missed our pass mark of 1.5. Defects nearly always lower the conductivity, so the tally of signs says little here."], "members": [{"member": "Li", "note": "It's rough in every method, for a reason that its own record gives. It's at 24d (0.2838, 0, 0.25).", "r²SCAN": 18.5, "HSE06": 23.7, "PBEsol": 16.5}, {"member": "Na", "note": "It's at 24d (0.2838, 0, 0.25).", "r²SCAN": 7.64, "HSE06": 7.13, "PBEsol": 8.15}, {"member": "K", "note": "It's rough in r²SCAN and PBEsol, for a reason that its own record gives. It's at 8a (0, 0, 0).", "r²SCAN": 11.4, "HSE06": 9.84, "PBEsol": 11.3}], "agreement": {"all methods": {"on_each_member's_sign": {"agree": 3, "disagree": 0}, "on_each_pair's_order": {"agree": 3, "disagree": 0}}, "HSE06 against r²SCAN": {"on_each_member's_sign": {"agree": 3, "disagree": 0}, "on_each_pair's_order": {"agree": 3, "disagree": 0}, "mean_difference": 1.04, "mean_absolute_difference_as_percent_of_the_mean_size": 19.4, "mean_absolute_difference_in_changes_between_members_as_percent_of_their_mean_size": 62.2}, "PBEsol against r²SCAN": {"on_each_member's_sign": {"agree": 3, "disagree": 0}, "on_each_pair's_order": {"agree": 3, "disagree": 0}, "mean_difference": -0.53, "mean_absolute_difference_as_percent_of_the_mean_size": 7.0, "mean_absolute_difference_in_changes_between_members_as_percent_of_their_mean_size": 23.1}}}, {"quantity": "the fall in the conductivity, as a mean over directions, at 300 K with 1e20 defects per cm³, in per cent", "methods_and_checks": ["Each value is from VASP's force constants in that method, our T-matrix for one defect, and phono3py's Boltzmann equation, with our own sum over the three lowest branches. HSE06 and PBEsol take part of their force constants from r²SCAN, so the three aren't independent. Scattering by free carriers is left out, and for dopants that give them the measured added resistivity is typically four times r²SCAN's. For other impurities r²SCAN's is typically off by a factor of 1.6, either way. Both missed our pass mark of 1.5. Defects nearly always lower the conductivity, so the tally of signs says little here."], "members": [{"member": "Li", "note": "It's rough in every method, for a reason that its own record gives. It's at 24d (0.2838, 0, 0.25).", "r²SCAN": 19.3, "HSE06": 22.6, "PBEsol": 16.8}, {"member": "Na", "note": "It's at 24d (0.2838, 0, 0.25).", "r²SCAN": 9.0, "HSE06": 8.1, "PBEsol": 9.0}, {"member": "K", "note": "It's rough in r²SCAN and PBEsol, for a reason that its own record gives. It's at 8a (0, 0, 0).", "r²SCAN": 12.9, "HSE06": 10.8, "PBEsol": 12.1}], "agreement": {"margin": 1.0, "all methods": {"on_each_member's_sign": {"agree": 3, "disagree": 0}, "on_each_pair's_order": {"agree": 3, "disagree": 0}}, "HSE06 against r²SCAN": {"on_each_member's_sign": {"agree": 3, "disagree": 0}, "on_each_pair's_order": {"agree": 3, "disagree": 0}, "mean_difference": 0.1, "mean_absolute_difference_as_percent_of_the_mean_size": 15.3, "mean_absolute_difference_in_changes_between_members_as_percent_of_their_mean_size": 52.4}, "PBEsol against r²SCAN": {"on_each_member's_sign": {"agree": 3, "disagree": 0}, "on_each_pair's_order": {"agree": 3, "disagree": 0}, "mean_difference": -1.1, "mean_absolute_difference_as_percent_of_the_mean_size": 8.0, "mean_absolute_difference_in_changes_between_members_as_percent_of_their_mean_size": 24.3}}}, {"quantity": "the guest's mean stiffness against being moved alone, as a change in per cent from that of the atom that it replaces", "methods_and_checks": ["Each value is from VASP's force constants in that method, our T-matrix for one defect, and phono3py's Boltzmann equation, with our own sum over the three lowest branches. HSE06 and PBEsol take part of their force constants from r²SCAN, so the three aren't independent. Scattering by free carriers is left out, and for dopants that give them the measured added resistivity is typically four times r²SCAN's. For other impurities r²SCAN's is typically off by a factor of 1.6, either way. Both missed our pass mark of 1.5."], "members": [{"member": "Li", "note": "It's rough in every method, for a reason that its own record gives. It's at 24d (0.2838, 0, 0.25).", "r²SCAN": -87.0, "HSE06": -87.0, "PBEsol": -87.0}, {"member": "Na", "note": "It's at 24d (0.2838, 0, 0.25).", "r²SCAN": -68.0, "HSE06": -70.0, "PBEsol": -68.0}, {"member": "K", "note": "It's rough in r²SCAN and PBEsol, for a reason that its own record gives. It's at 8a (0, 0, 0).", "r²SCAN": -55.0, "HSE06": -56.0, "PBEsol": -55.0}], "agreement": {"margin": 2.0, "all methods": {"on_each_member's_sign": {"agree": 3, "disagree": 0}, "on_each_pair's_order": {"agree": 3, "disagree": 0}}, "HSE06 against r²SCAN": {"on_each_member's_sign": {"agree": 3, "disagree": 0}, "on_each_pair's_order": {"agree": 3, "disagree": 0}, "mean_difference": -1.0, "mean_absolute_difference_as_percent_of_the_mean_size": 1.4, "mean_absolute_difference_in_changes_between_members_as_percent_of_their_mean_size": 6.2}, "PBEsol against r²SCAN": {"on_each_member's_sign": {"agree": 3, "disagree": 0}, "on_each_pair's_order": {"agree": 3, "disagree": 0}, "mean_difference": 0.0, "mean_absolute_difference_as_percent_of_the_mean_size": 0.0, "mean_absolute_difference_in_changes_between_members_as_percent_of_their_mean_size": 0.0}}}]}